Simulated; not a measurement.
{"step": "AlH(iPr-amd)* → Al(iPr-amd)* + H*", "abbreviations": {"iPr-amd": "N,N'-diisopropylacetamidinate, C8H17N2"}, "face": "θ-CuAl₂(001)", "about": "Part of a network of reactions for the thermal atomic layer deposition of CuAl2 on itself. The slab was cut from the crystal at rev-vdW-DF2's lattice (a = 6.044, c = 4.870 Å), and is 7.1 Å thick, with its lowest 55% of atoms held and Al outermost. In rev-vdW-DF2 it had the lowest surface energy of 29 endings of 9 low-index faces that aren't polar, each in its smallest cell, at chemical potentials midway between those of the film's equilibria with its two neighbouring solids. In rev-vdW-DF2's tests of this slab with Cl, CO and an adatom, a finer k-mesh than the energies' moved an energy of adsorption by up to 0.07 eV (5.8%), a wider cell (where the site was the same) by 0.02 eV (1.8%), and more held layers by 0.10 eV (8.0%), where the percentages are of those energies' mean size. The film is taken to be this form of the crystal, though it may grow in another, or be amorphous.", "method": "Plane-wave PAW DFT in our DFT code. rev-vdW-DF2 made the structures and vibrations, from starts that learned potentials proposed, and r²SCAN+rVV10, optB88-vdW and RPBE are single points on those structures. optB88-vdW is close kin to rev-vdW-DF2, so their agreement shows little, and RPBE has no dispersion, so it binds large fragments too weakly. A star marks what is adsorbed. Each fragment is alone in its cell on a clean face, where a film that grows is crowded and rough. Energies are electronic, with no zero-point energy unless they say so. The slab is Al80Cu30, with its lowest 60 atoms held, in a cell of 1.83 nm² by 27.5 Å, with a dipole correction. Its k-mesh is 2×2 shifted for structures and 3×3 for energies, which are extrapolated from a Gaussian smearing of 0.2 eV. Each energy had a search for lower electronic states. rev-vdW-DF2's also tested for a magnet, and the other methods have spin only where it found one. Wavenumbers are with the slab held still, so by the reduced mass the stretch of a bond to one of its atoms is too low, by up to about half where that atom is much the lighter. Reactants and products are each at their lowest found, and apart, from runs that aren't among those timed here. Atoms count as bonded within 1.22 times the sum of their covalent radii plus 0.1 Å, and hollows of different stacking aren't told apart.", "search": "The learned potential PET-MAD began 18 scans and 40 guesses with the bonds half made, and refined the lowest, which it also tried at 24 other places. Another learned potential climbed from 32 copies of the lowest tops. DFT tried 4 of the lowest paths, and a lower one may exist. Moves between sites and conformers are taken to be faster than the step. One calculator jumped between all these structures, which is the likely cause of any warning on its trajectory's energy.", "known_errors": ["Against 15 barriers of small molecules on Ru, Rh, Ir and NiAl, derived from measurements (three are those of functionals that match molecular beams, one of them RPBE), the mean absolute error was 0.41 eV (46% of the mean size) in rev-vdW-DF2, 0.50 (55%) in r²SCAN+rVV10, 0.35 (39%) in optB88-vdW and 0.16 (18%) in RPBE. On average rev-vdW-DF2 put the 7 from the gas 0.56 eV (77%) too low, the 5 splittings on the surface 0.29 eV (31%) too low and the 3 recombinations 0.28 eV (22%) too high. In rev-vdW-DF2, 29 differences between them of over 0.2 eV (0.87 on average) were 58% off, and 86% had the right sign. So rev-vdW-DF2 missed our pass mark (0.2 eV and 25%, with differences under 50% off and 85% right in sign). RPBE met it. Trends between faces are barely tested. No measured case had a halogen, a precursor or a large ligand, or was on Mo or a silicide.", "In all 26 whole reactions that were checked against tabulated enthalpies (of metal halides, carbonyls and RuO₄), all four methods put the way from the gaseous precursor to the film too far uphill, by a mean 1.6 to 1.9 eV a molecule (47% to 57% of the mean size). Their spread doesn't show this error, and how it's shared among the steps is unknown.", "A random 162 steps were searched again on PET-MAD alone, about three times as hard and from another seed. In rev-vdW-DF2 its top was over 0.1 eV lower (about 14% of a typical barrier) in 24, and that much higher in 11. Only 10 of the lower ones were converged saddles that lead to the products, and those were at most 0.5 eV lower.", "As a test of the program alone, VASP made r²SCAN+rVV10 single points on the same structures for 1099 steps of smaller fragments without spin. Its barriers differed from our DFT code's by a mean 0.004 eV (0.6% of their mean size), and by at most 0.03."], "outcome": "The top is a saddle that was converged on DFT's forces, with a negative curvature along its mode. DFT relaxations from its two sides gave the structures before and after it. Those could stop at 0.05 eV/Å, so either may be a shelf and no true minimum.", "top_above_the_reactants_eV": {"rev-vdW-DF2": 0.57, "r²SCAN+rVV10": 0.59, "optB88-vdW": 0.62, "RPBE": -0.27, "range": "0.89 eV, 174% of their mean size (0.05 eV without RPBE)"}, "reaction_energy_eV": {"rev-vdW-DF2": 0.35, "r²SCAN+rVV10": 0.22, "optB88-vdW": 0.45, "RPBE": 0.35, "range": "0.23 eV, 67% of their mean size (0.23 eV without RPBE)", "signs": "agree"}, "rates": {"about": "By transition-state theory, at kT/h over the highest in free energy of the top and the two sides, with no tunnelling, diffusion or count of equivalent paths. Where two fragments meet, a constant is per site, and is to be multiplied by both coverages. The adsorbate's atoms vibrate harmonically on a rigid slab, with imaginary modes and those under 50 cm⁻¹ raised to that, which understates the entropy of what is loosely bound.", "°C": [200, 300, 400], "forward": {"rev-vdW-DF2_zero_point_change_to_the_top_eV": 0.0, "rev-vdW-DF2_prefactor_over_the_top_at_300_°C_per_s": "8.5e+14", "log10_rate_constant_per_s": {"rev-vdW-DF2": [8.7, 9.9, 10.7], "r²SCAN+rVV10": [8.5, 9.7, 10.6], "optB88-vdW": [8.3, 9.5, 10.2], "RPBE": [9.8, 10.5, 11.0], "range": [1.5, 1.0, 0.8], "range_without_RPBE": [0.4, 0.4, 0.5]}}, "backward": {"rev-vdW-DF2_zero_point_change_to_the_top_eV": 0.03, "rev-vdW-DF2_prefactor_over_the_top_at_300_°C_per_s": "5.0e+14", "log10_rate_constant_per_s": {"rev-vdW-DF2": [12.0, 12.5, 12.9], "r²SCAN+rVV10": [10.3, 11.1, 11.7], "optB88-vdW": [12.6, 13.0, 13.1], "RPBE": [13.0, 13.1, 13.1], "range": [2.7, 2.0, 1.4], "range_without_RPBE": [2.3, 1.9, 1.4]}}}, "in_rev-vdW-DF2": {"apart": {"AlH(iPr-amd)*": "Al to 2 Al; C to 1 Al; N to 1 Al (×2)", "Al(iPr-amd)*": "Al to 4 Al and 1 Cu; C to 1 Al; N to 1 Al (×2)", "H*": "H to 1 Al"}, "along_the_path": {"before": {"eV_against_the_top_on_the_structures_mesh": -0.39, "parting_Al1–H29_Å": 1.72, "bonded": "Al to 3 Al; H to 1 Al"}, "top": {"eV_against_the_top_on_the_structures_mesh": 0.0, "parting_Al1–H29_Å": 2.81, "bonded": "Al to 3 Al; H to 1 Al"}, "after": {"eV_against_the_top_on_the_structures_mesh": -0.05, "parting_Al1–H29_Å": 3.5, "bonded": "Al to 3 Al; H to 1 Al"}}, "at_the_top": {"bonds_to_the_slab_Å": {"Al1–Al(s)": [2.57, 2.75, 2.91], "H29–Al(s)": [1.63]}, "own_bonds_Å": {"Al1–C6": 2.38, "C2–C6": 1.5, "Al1–N7": 1.95, "C6–N7": 1.34, "N7–C8": 1.46, "C8–C10": 1.53, "C8–C14": 1.53, "Al1–N18": 1.96, "C6–N18": 1.34, "N18–C19": 1.46, "C19–C21": 1.53, "C19–C25": 1.53}, "bader_charge_e": "not given, as its basins were doubtful", "work_function_eV": {"clean": 4.06, "with_it": 3.35}, "largest_move_of_a_slab_atom_Å": 0.66, "wavenumbers_cm-1": "26i 35 43 50 62 73 85 96 103 112 117 162 171 210 227 232 260 266 272 288 376 386 388 416 436 451 466 483 551 562 614 812 818 870 898 902 915 923 930 1007 1009 1060 1110 1116 1132 1154 1164 1234 1296 1301 1324 1330 1341 1342 1352 1360 1361 1408 1422 1423 1426 1428 1435 1437 1443 1445 1453 1470 1484 1659 2885 2904 2917 2926 2931 2934 2958 2987 2994 3002 3005 3006 3009 3014 3015 3016 3060", "structure_Å": "Al1 0.00 0.00 2.20; C2 -0.34 -0.43 6.04; H3 -0.78 -1.41 6.27; H4 0.65 -0.38 6.52; H5 -0.97 0.34 6.49; C6 -0.21 -0.25 4.56; N7 -0.65 0.81 3.86; C8 -1.24 2.00 4.46; H9 -1.86 1.69 5.32; C10 -2.15 2.69 3.46; H11 -2.94 2.01 3.10; H12 -2.63 3.57 3.92; H13 -1.58 3.04 2.58; C14 -0.15 2.95 4.97; H15 -0.60 3.83 5.45; H16 0.47 3.29 4.13; H17 0.50 2.45 5.70; N18 0.37 -1.15 3.75; C19 0.93 -2.41 4.19; H20 1.11 -2.36 5.28; C21 -0.03 -3.57 3.92; H22 0.40 -4.52 4.27; H23 -0.99 -3.42 4.42; H24 -0.22 -3.66 2.84; C25 2.29 -2.63 3.51; H26 2.15 -2.68 2.42; H27 2.98 -1.81 3.74; H28 2.74 -3.58 3.83; H29 0.69 2.70 1.87; Al(s) -1.36 1.03 0.05; Al(s) 1.76 0.15 0.33; Al(s) -0.97 -1.92 0.24; Al(s) 0.85 3.27 0.35"}}, "notes": ["Whatever has over nine atoms other than H is in a wider cell than the rest. Each energy is taken against its own cell's clean slab.", "In RPBE the top lies below the reactants or the products, so the barrier is only the rise to the higher of those."], "run_times": ["a search for a fragment's poses with the learned potential PET-MAD (139 atoms): 933 s on 16 vCPUs (AMD EPYC).", "a search for a step's saddles with the learned potential PET-MAD (139 atoms): 3,147 s on 16 vCPUs (Intel Xeon).", "rev-vdW-DF2 search for a saddle and its ends in our DFT code, with the learned potential PET-MAD choosing the steps, 2 runs (139 atoms): 693 to 1,337 s each on 16 vCPUs (AMD EPYC).", "rev-vdW-DF2 relaxation of a slab in our DFT code (110 atoms): 31 s on 16 vCPUs (AMD EPYC).", "rev-vdW-DF2 single point on a slab in our DFT code, with a search for lower electronic states, 3 runs (110 to 139 atoms): 26 to 293 s each on 16 vCPUs (AMD EPYC).", "r²SCAN+rVV10 single point on a slab in our DFT code, with a search for lower electronic states, 2 runs (110 to 139 atoms): 165 to 218 s each on 16 vCPUs (AMD EPYC).", "optB88-vdW single point on a slab in our DFT code, with a search for lower electronic states, 2 runs (110 to 139 atoms): 61 to 182 s each on 16 vCPUs (AMD EPYC).", "RPBE single point on a slab in our DFT code, with a search for lower electronic states, 2 runs (110 to 139 atoms): 47 to 65 s each on 16 vCPUs (AMD EPYC).", "searches for saddles and their ends with a learned potential, and not DFT (139 atoms): 31 s on one shared H100.", "rev-vdW-DF2 force constants of an adsorbate by finite differences in our DFT code, 5 runs (139 atoms): 719 to 3,866 s each on 16 vCPUs (AMD EPYC, Intel Xeon)."]}